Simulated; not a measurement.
{"formula": "Pd2CuAu2", "space_group": "C2/m", "property": "Mössbauer parameters", "of": {"nucleus": "197Au"}, "method": {"name": "r²SCAN", "program": "dft", "known_error": "Those of linear gold(I) were 11 to 38% too small, and those of square-planar gold(III) up to 1.9 mm/s off, most of all where the measured one is near zero."}, "notes": ["Spin–orbit coupling is left out, which can move the gradients at and beside Au. In our tests it moved some heavy elements' by next to nothing, and Bi's in Bi₂Se₃ by over half."], "structure": {"cell": {"a": 9.364, "b": 2.856, "c": 6.859, "beta": 123.34}, "sites": [["Pd", "4i", 0.406, 0, 0.6145], ["Cu", "2a", 0, 0, 0], ["Au", "4i", 0.2092, 0, 0.7994]], "relaxed_in": "r²SCAN", "starting_structure": "a calculated one from the Alexandria database"}, "values": {"sites": {"Au": {"isomer_shift_mm_per_s": null, "quadrupole_splitting_mm_per_s": 0.23, "Vzz_1e21_V_per_m2": 2.14, "asymmetry": 0.05, "Vzz_axis": "at 39° to its shortest bond (to Cu)"}}}, "ground_state": {"method": "r²SCAN", "program": "dft", "energy_above_hull_meV_per_atom": 42, "magnetic_order": "none"}, "notes_on_the_results": {"notes": ["The parameters are for atoms at rest. Velocities are for the γ ray of 77.3 keV. The splitting has the sign of eQVzz, for the ground level's tabulated quadrupole moment Q of +547 mb (Stone, IAEA, INDC(NDS)-0833, 2021).", "At Au the isomer shift comes out as +0.70 mm/s.", "By Löwdin's projections in the DFT code, Au's d orbitals hold 9.74 electrons, and dxy + dx²−y² − (dxz + dyz)/2 − dz² is −0.01, with z along the axis of Vzz. These counts move charge from anions to cations, so they compare only between sites with like neighbours, and to about 0.03 electron. A positive imbalance makes Vzz more positive, but uneven p orbitals, which aren't counted, often outweigh it.", "The isomer shift is against a source in Pt, from the density at the nucleus by a straight line that is fitted to the measured shifts of 12 sites. It misses those by nearly a fifth of their range, so the shift isn't given as a value."]}, "run_times": {"this_property": ["r²SCAN single point with electric field gradients (5 atoms, 5,070 k-points): 55 s on 16 vCPUs (Intel Xeon).", "r²SCAN single point with electric field gradients on a coarser k-mesh as a check (5 atoms, 2,400 k-points): 74 s on 4 vCPUs (Intel Xeon).", "r²SCAN single point (5 atoms, 1,200 k-points): 62 s on 4 vCPUs (Intel Xeon).", "Together these used 24 vCPU-minutes."]}}